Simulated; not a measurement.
{"formula": "Rb4RhO4", "space_group": "I4/m", "property": "relaxed structure and formation energy", "method": {"name": "r²SCAN", "program": "dft", "known_error": "On oxides and halides in our tests, it missed measured formation enthalpies by 0.07 eV per atom and volumes by 1% on average. Its competing phases and elements may have used any of our builds. Put on one zero, their energies agreed within 0.13 meV per atom in nine of ten, but about one magnetic run in fifty ended in another state."}, "notes": ["A learned potential took the relaxation's first steps, and DFT finished it. No distortion of lower symmetry was looked for, except any that an order of spins or orbitals brings, so the crystal may be unstable against one.", "The hull is built from a list of measured and predicted phases of these elements, in the same method. Most of those were relaxed by a learned potential and then loosely by DFT, which in a few left the potential's cell as it was.", "In our tests the cohesive energies of 22 transition metals missed by 0.4 eV per atom on average, and a compound carries its elements' errors in proportion.", "The formation energy is relative to bcc Rb, fcc Rh and O₂ molecules.", "Our list of phases has no other structure of this formula, so none was compared.", "Its gap is called direct or indirect in the zone of the magnetic cell, which is twice as large as the crystal's primitive cell and folds its bands.", "The calculation leaves out spin–orbit coupling, which is strong on Rh, and can change or remove the moments, and with them the order and any gap.", "r²SCAN can choose the wrong magnetic order, or give one to a crystal that really has none."], "caution": "Some of these results are doubtful; see the notes after them.", "structure": {"cell": {"a": 8.199, "c": 5.6}, "sites": [["Rb", "8h", 0.2061, 0.4039, 0], ["Rh", "2a", 0, 0, 0], ["O", "8h", 0.0705, 0.777, 0]], "relaxed_in": "r²SCAN", "before_relaxation": {"source": "a calculated one from the Alexandria database", "space_group": "I4/m", "cell": {"a": 8.422, "c": 5.659}, "sites": [["Rb", "8h", 0.2073, 0.394, 0], ["Rh", "2a", 0, 0, 0], ["O", "8h", 0.067, 0.7781, 0]]}}, "values": {"formation_energy_eV_per_atom": -1.271, "energy_above_hull_meV_per_atom": 0, "cohesive_energy_eV_per_atom": 3.47, "band_gap_eV": 1.27, "gap_is_direct": false, "least_direct_gap_eV": 1.29, "density_g_per_cm3": 4.49, "volume_Å3_per_atom": 20.91, "magnetic_order": "antiferromagnetic", "kind_of_order_is_decided_in_this_method": true, "net_moment_μB_per_formula_unit": 0.0, "dimensions_of_bonding": 3, "is_polar": false, "nearest_neighbours_Å": {"Rh–O": 1.92, "Rb–O": 2.71}, "neighbours": {"Rb": "5 O (4 at 2.71 to 2.87 and 1 at 3.25 Å)", "Rh": "4 O at 1.92 Å [RhO₄ square]", "O": "1 Rh at 1.92 Å and 5 Rb (4 at 2.71 to 2.87 and 1 at 3.25 Å)"}, "shortest_distances_of_other_pairs_Å": {"Rb–Rb": 3.59, "Rb–Rh": 3.72}, "lowest_mixture_of_other_formulas": [{"formula": "Rb3RhO3", "space_group": "Cmcm", "share_of_atoms": 0.778, "formation_energy_eV_per_atom": -1.224, "structure_is_from": "Alexandria"}, {"formula": "Rb2O2", "space_group": "Immm", "share_of_atoms": 0.222, "formation_energy_eV_per_atom": -1.125, "structure_is_from": "the Materials Project"}], "energy_above_that_mixture_meV_per_atom": -69}, "notes_on_the_results": {"notes": ["The relaxed crystal is itself among the listed phases, one from Alexandria.", "Without a U, the gap in r²SCAN of a compound with moments on an open d shell can be several times too narrow."]}, "run_times": {"relaxation_and_ground_state": ["The learned potential PET-MAD, first guess at the structure, which DFT may not use (9 atoms): 13 s on 4 vCPUs (Intel Xeon).", "r²SCAN single point, 8 runs: from 3 s (9 atoms, 45 k-points, light settings) to 10 s (9 atoms, 45 k-points, spin-polarised) on 4 vCPUs (AMD EPYC), summing to 52 s.", "r²SCAN single point, 2 runs (18 atoms, spin-polarised): 6 s (32 k-points, light settings) and 23 s (128 k-points) on 16 vCPUs (AMD EPYC).", "r²SCAN relaxation (9 atoms, 45 k-points, spin-polarised, 5 steps): 16 s on 4 vCPUs (AMD EPYC).", "r²SCAN single point with band energies, 2 runs (18 atoms, 128 k-points, spin-polarised): 32 s (bands at 29 k-points) and 38 s (bands at 112 k-points) on 16 vCPUs (AMD EPYC).", "Together these used 32 vCPU-minutes."]}}